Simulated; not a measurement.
{"formula": "RbH2I3O9", "space_group": "P1", "property": "point defect", "of": {"defect": "interstitial Li"}, "method": {"name": "r²SCAN supercell at one k-point, searched from several starting structures in PBEsol, corrected for its size, and set against HSE06's band edges", "program": "VASP 6.6.1, with our DFT code for the band edges and the permittivity, and pydefect 0.10.1 for the correction"}, "notes": ["Charges from +1 to −3 were calculated, in a supercell of 60 atoms whose images lie 10.0 Å apart. There, at one mean-value k-point, away from Γ, VASP relaxed ten defect structures with PBEsol, and then, with r²SCAN, the best at each charge that the defect held. A relaxation stops, often at its first step in the second functional, once it is predicted to gain under 4 meV more in the first or 8 meV in the second, and that gain is counted. One that runs out of steps may have up to 50 meV left. The size correction (after Kumagai and Oba) uses a static permittivity of 6.9 to 14.0 by axis.", "The band edges are HSE06's, by our DFT code, 4.8 eV apart. Aligned by the mean electrostatic potential, HSE06's valence-band top lies 0.56 eV below r²SCAN's, and its conduction-band bottom 0.33 eV above r²SCAN's, whose gap is 3.95 eV with the supercell's settings. These values leave out spin–orbit coupling, which narrows the ground state's gap by 0.10 eV. Unless it is said below, a deep level stays put while those edges move, so its depth changes by that edge's shift.", "Only its likeliest places were calculated, so a lower one may have been missed. Only the nearest neighbours are listed, so longer bonds may be left out.", "The remaining notes are on the crystal's structure and ground state.", "The gap in r²SCAN is typically 20 to 30% too narrow, by our tests."], "caution": "Some of these results are doubtful; see the notes after them.", "structure": {"cell": {"a": 7.482, "b": 7.591, "c": 8.245, "alpha": 77.96, "beta": 85.04, "gamma": 82.76}, "sites": [["Rb", "1a", 0, 0, 0], ["Rb", "1a", 0.2767, 0.63, 0.3044], ["H", "1a", 0.1271, 0.8703, 0.6398], ["H", "1a", 0.1652, 0.3113, 0.6815], ["H", "1a", 0.5654, 0.2275, 0.4782], ["H", "1a", 0.7156, 0.4057, 0.8189], ["I", "1a", 0.2992, 0.5148, 0.8151], ["I", "1a", 0.4918, 0.1343, 0.2321], ["I", "1a", 0.5409, 0.9434, 0.8007], ["I", "1a", 0.7482, 0.6876, 0.4878], ["I", "1a", 0.7844, 0.5016, 0.0652], ["I", "1a", 0.9771, 0.1483, 0.4664], ["O", "1a", 0.0022, 0.5773, 0.0563], ["O", "1a", 0.0472, 0.355, 0.5002], ["O", "1a", 0.1034, 0.0015, 0.6488], ["O", "1a", 0.1792, 0.6534, 0.6457], ["O", "1a", 0.2297, 0.287, 0.7861], ["O", "1a", 0.2734, 0.0584, 0.2426], ["O", "1a", 0.3763, 0.7886, 0.9009], ["O", "1a", 0.4482, 0.2426, 0.4249], ["O", "1a", 0.4534, 0.3532, 0.0944], ["O", "1a", 0.5212, 0.4798, 0.7162], ["O", "1a", 0.5509, 0.851, 0.4999], ["O", "1a", 0.5955, 0.0179, 0.985], ["O", "1a", 0.6788, 0.6124, 0.308], ["O", "1a", 0.7409, 0.7832, 0.7954], ["O", "1a", 0.7581, 0.1626, 0.5759], ["O", "1a", 0.8251, 0.2812, 0.2043], ["O", "1a", 0.8308, 0.3875, 0.8754], ["O", "1a", 0.9103, 0.8381, 0.3819]], "relaxed_in": "r²SCAN", "starting_structure": "a measured one from the Crystallography Open Database"}, "values": {"stable_charges": null, "transition_levels": null, "formation_energy_with_fermi_level_at_valence_band_top_eV": null, "formation_energy_with_fermi_level_in_mid_gap_eV": null}, "ground_state": {"method": "r²SCAN", "program": "our DFT code", "energy_above_hull_meV_per_atom": 0, "magnetic_order": "none"}, "notes_on_the_results": {"notes": ["The defect's levels aren't settled, since at a charge of −1 and −3 the whole cell rearranged. Started from the same rearrangement, the perfect supercell gains nothing that matters in PBEsol, so the rearrangement is the defect's own, and reaches too far for this cell.", "The study goes on without counting those runs of the defect, so none of the numbers below is settled. That leaves no calculated state at a charge of −3, though one there may be stable. It may lie far lower, so any formation energy below may be far too high, and any charge beyond those that were calculated is a guess. As the Fermi level rises through the gap, the defect's charge goes from +1 to −1, then −2. (+1/−1) lies 3.28 eV above the valence-band top and 1.57 eV below the conduction-band bottom. It takes more than one electron at once (negative U), and there the charge 0 lies 0.15 eV higher. (−1/−2) lies 3.77 eV above the valence-band top and 1.07 eV below the conduction-band bottom. A missing state could only deepen the donor level.", "At a charge of +1, it has 4 O at 1.90 to 2.04 Å and 1 H at 2.27 Å, and one H atom has moved 1.0 Å away from it. At a charge of −1, it has 4 O at 1.95 to 2.14 Å, and one I atom has moved 0.9 Å off its site. At a charge of −2, with one unpaired electron and 78% of the atoms' spin on one I and one O, it has 4 O at 1.92 to 2.15 Å, and one I atom has moved 1.0 Å towards it.", "Formation energy, not settled: 1.54 eV with the Fermi level in mid-gap (−0.88 eV at the valence-band top and −0.24 eV at the conduction-band bottom), with a chemical potential, counted from the element at 0 K, of −4.20 eV for Li, in equilibrium with solid H₂O from the Materials Project, solid RbIO₃ from the Materials Project and solid RbLi₂(IO₃)₃ from the Materials Project. By these energies the crystal can't form from H₂, I₂ and O₂ at 1000 K and 1 bar (−0.71 eV for H, −1.06 eV for I and −1.10 eV for O), so the growth that needs the least of those gases is taken, whether or not it is the best. Where the energy is below zero, the defect would form until it had moved the Fermi level.", "At a charge of −1 the defect can capture a hole from the valence-band top, which frees 3.13 eV. Its luminescence isn't settled, since its levels aren't, so these numbers are only for information. The atoms then rearrange, by 17.7 amu^½ Å in mass-weighted distance, and give 1.77 eV to phonons, so the emission peaks at 1.36 eV. Of that relaxation, 0.28 eV is the correction for the cell's size, mostly for the ions' polarisation beyond it. The motion and its forces are only those within the cell. An atom moves by 1.5 Å or more, so that distance is too long if a like site lies nearer. By the forces that set off that motion, the phonons' mean energy is 36 meV, and so the Huang–Rhys factor is 50. That makes the band 0.59 eV wide at half its height in the cold, and 0.77 eV at 300 K. The two states' parabolas cross 0.26 eV up, which is the classical barrier to capture without light. Any error in HSE06's gap passes into these energies. This capture is at the level (0/−1), 3.13 eV above the valence-band top and 1.71 eV below the conduction-band bottom. That isn't among the levels above, since the state at a charge of 0 misses being stable by 0.15 eV where it comes nearest. In that state, with one unpaired electron and 63% of the atoms' spin on one I and one O, it has 4 O at 1.92 to 2.00 Å and 1 H at 2.22 Å, and one H atom has moved 1.0 Å away from it.", "At a charge of −1 and −3 at least one starting structure didn't settle, or rearranged the whole cell, and is left out. At a charge of −1 or −2 the defect has more electrons than its kind usually holds. The extra electrons may be trapped on the host's atoms beside it, and no run shows whether they would be lower if trapped far away.", "These further numbers aren't settled. States at a charge of −1 and −3 aren't counted, since the whole cell rearranged. If they are counted, then by r²SCAN's own states, at +1, 0, −1, −2 and −3, (+1/−1) lies 1.76 eV below the conduction-band bottom, and (−1/−3) lies 1.50 eV below the conduction-band bottom."], "on_the_method": {"known_error": "This sort of defect wasn't checked systematically, but donors' levels deeper than 0.1 eV were 0.4 eV from measured ones on average, and anion vacancies' 0.6 eV; formation energies were 0.5 eV off for Schottky and Frenkel pairs, nearly all in halides, and a like calculation of neutral oxygen vacancies was 0.8 eV off."}}, "run_times": {"this_property": ["Our DFT code, r²SCAN single point (30 atoms, 3×3×3 k-mesh): 15 s on 16 vCPUs (AMD EPYC).", "Our DFT code, HSE06 single point with band energies (30 atoms, 18 k-points, bands at 4 k-points): 5.5 min on 16 vCPUs (AMD EPYC).", "Our DFT code, r²SCAN single point with band energies (30 atoms, 48 k-points, bands at 4 k-points): 19 s on 16 vCPUs (AMD EPYC).", "Our DFT code, r²SCAN DFPT Γ-point phonons, permittivity and Born charges with their ground state (30 atoms, 3×3×3 k-mesh, further k-points of its own for the field's response): 2.9 min on 16 vCPUs (AMD EPYC).", "pydefect, finite-size charge corrections, 15 runs: 2 to 3 s each on 4 vCPUs (AMD EPYC), summing to 38 s.", "Its runs, timed or not, include those on the perfect crystal, and any on an element, but not those behind its hull of competing phases."]}}